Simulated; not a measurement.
{"formula": "Ag2InBSe4", "space_group": "I-4", "property": "point defect", "of": {"defect": "Se vacancy"}, "method": {"name": "HSE06 supercell at one k-point, with the atoms held where r²SCAN left them after a search in PBEsol, and corrected for its size", "program": "VASP 6.6.1, with our DFT code for the band gap and the permittivities, and pydefect 0.10.1 for the correction", "known_error": "Seven anion vacancies' levels were 0.5 eV from measured ones on average."}, "notes": ["The remaining notes are on the crystal's structure and ground state.", "r²SCAN puts Cu's and Ag's filled d levels too high, so such a compound's gap is typically 0.6 to 1.1 eV too narrow, and can close."], "caution": "Some of these results are doubtful; see the notes after them.", "values": {"host_band_gap_eV": 1.51, "stable_charges": [2, 0], "further_charges_may_be_stable": true, "transition_levels": [{"charges": "+2/0", "above_valence_band_eV": 0.48, "below_conduction_band_eV": 1.03}]}, "structure": {"cell": {"a": 5.929, "c": 10.691}, "sites": [["Ag", "2a", 0, 0, 0], ["Ag", "2c", 0, 0.5, 0.25], ["In", "2b", 0, 0, 0.5], ["B", "2d", 0, 0.5, 0.75], ["Se", "8g", 0.2073, 0.2938, 0.8573]], "relaxed_in": "r²SCAN", "starting_structure": "a calculated one, made by putting other elements into a structure from the Materials Project or the Crystallography Open Database and relaxing it with the learned potential PET-OMat"}, "ground_state": {"method": "r²SCAN", "program": "our DFT code", "energy_above_hull_meV_per_atom": 32, "magnetic_order": "none"}, "notes_on_the_results": {"notes": ["Charges from +2 to 0 were calculated, in a supercell of 48 atoms whose images lie 10.8 Å apart. There, at one mean-value k-point, away from Γ, VASP relaxed five defect structures with PBEsol, and then, with r²SCAN, the best at each charge that the defect held. A relaxation stops, often at its first step in the second functional, once it is predicted to gain under 4 meV more in the first or 8 meV in the second, and that gain is counted. One that runs out of steps may have up to 50 meV left. The size correction (after Kumagai and Oba) uses a static permittivity taken as 10.8 to 11.5 by axis. In our DFT code's perturbation theory with r²SCAN a polar vibration is too near zero in frequency to fix the permittivity, and that vibration is taken as real and very soft.", "VASP then ran HSE06 on four of the defect's structures and on the perfect cell, with the atoms held. Those are the states that were stable in r²SCAN or might become so, and the hybrid hasn't tested any other charge. The valence-band top is the perfect cell's highest level, moved by r²SCAN's step from its k-point to the true top, and the gap of 1.5 eV is HSE06's by our DFT code.", "As the Fermi level rises through the gap, the defect's charge goes from +2 to 0. (+2/0) lies 0.48 eV above the valence-band top and 1.03 eV below the conduction-band bottom. It takes more than one electron at once (negative U), and there the charge +1 lies 0.72 eV higher. No negative state was found to be stable in the gap.", "Counting from the valence-band top, the study from r²SCAN's energies, in the same gap, has (+2/0) at 0.35 eV.", "At a charge of +2, its nearest B (at first 2.08 Å away) moves about 0.65 Å outwards. At a charge of 0, its nearest B (at first 2.08 Å away) moves about 0.7 Å outwards.", "No run was made at a negative charge, since the search stops where PBEsol shows no level of the defect's own for more electrons, so such a state isn't ruled out."]}, "run_times": {"this_property": ["Our DFT code, r²SCAN single point (8 atoms, 4×4×4 k-mesh): 5 s on 4 vCPUs (AMD EPYC).", "Our DFT code, HSE06 single point with band energies (8 atoms, 75 k-points, bands at 1 k-point): 52 s on 16 vCPUs (AMD EPYC).", "Our DFT code, r²SCAN single point with band energies (8 atoms, 5×5×5 k-mesh, bands at 4 k-points): 7 s on 4 vCPUs (AMD EPYC).", "Our DFT code, r²SCAN DFPT Γ-point phonons, permittivity and Born charges with their ground state (8 atoms, 128 k-points, 432-point k-mesh for the density and further k-points of its own for the field's response): 98 s on 16 vCPUs (AMD EPYC).", "pydefect, finite-size charge corrections, 12 runs: 2 to 4 s each on 4 vCPUs (AMD EPYC), summing to 31 s.", "Its runs, timed or not, include those on the perfect crystal, and the semilocal search for the defect's structures."]}}